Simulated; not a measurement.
{"formula": "SrTi4O8", "space_group": "C2/m", "property": "surface energy and band edges", "of": {"face": "(1 0 0)", "terminations": ["2 O, with SrTi2 at 0.31 Å beneath it as cut", "O, with O at 0.11 Å and 2 Ti at 0.27 Å beneath it as cut"]}, "method": {"name": "r²SCAN+U (U = 1.4 eV on Ti) on a slab", "program": "dft"}, "notes": ["The cut breaks 9.8 Ti–O (1.96 to 2.11 Å) and 2.4 Sr–O (2.58 Å) bonds per nm², for the two new faces together.", "The slab's two sides differ, so its energy and stress are their means, and any pair of numbers is in the order of the terminations.", "In the slab's middle, the orbitals that have a U started from the crystal's own filling. Near its faces they went on from a thinner slab's, which had started from that too. The free atoms were slightly shaken. The outer ions' other fillings weren't searched, and one may lie lower.", "The slab is bare and stoichiometric. A learned potential (PET-OMat) chose its cut and starting positions, from which r²SCAN+U relaxed it, with its middle held.", "The remaining notes are on the crystal's structure and ground state.", "r²SCAN+U can choose the wrong magnetic order, or give one to a crystal that really has none.", "A U can give moments to a compound with one d electron that really has none, as it does the metal SrVO₃, and VO₂, whose ions really pair.", "With a U, an order of the d orbitals can distort a crystal far more than it really does."], "caution": "Some of these results are doubtful; see the notes after them.", "structure": {"cell": {"a": 10.42, "b": 5.98, "c": 6.841, "beta": 119.35}, "sites": [["Sr", "2a", 0, 0, 0], ["Ti", "2c", 0, 0, 0.5], ["Ti", "2d", 0, 0.5, 0.5], ["Ti", "4f", 0.25, 0.25, 0.5], ["O", "4i", 0.2201, 0, 0.6626], ["O", "4i", 0.2681, 0, 0.3236], ["O", "8j", 0.0346, 0.2509, 0.3248]], "relaxed_in": "r²SCAN+U (U = 1.4 eV on Ti)", "starting_structure": "a calculated one from the Alexandria database", "slab": {"atoms": 78, "thickness_A": 27.2, "surface_cell": {"a": 5.98, "b": 6.84, "gamma": 90.0}}}, "values": {"mean_surface_energy_J_per_m2": null, "ionisation_energy_eV": null, "electron_affinity_eV": null}, "ground_state": {"method": "r²SCAN+U", "program": "dft", "energy_above_hull_meV_per_atom": 89, "magnetic_order": "antiferromagnetic", "kind_of_order_is_decided_in_this_method": false}, "notes_on_the_results": {"notes": ["Those differ slightly, which adds to the error of any difference between the runs, and can by itself fail a check.", "The slab, or the cell that it's set against, may not have kept the crystal's state of spins and orbitals. So its figures are unreliable, and none is given as a value.", "The remaining notes are on the crystal's structure and ground state.", "The crystal's relaxation began in space group R-3m with 13 atoms in the primitive cell, and didn't keep that symmetry.", "The magnetic order is undecided, since the states that were compared may fill their orbitals differently.", "Against the structure on which the magnetic orders were first compared, the lowest one's relaxation strains the crystal by up to 1.6% and shifts atoms by up to 0.10 Å."], "on_the_method": {"known_error": "None applies, since it gives no value."}}, "run_times": {"this_property": ["The learned potential PET-OMat, first guess at the structure, which DFT may not use (26 atoms): 11 s on 4 vCPUs (AMD EPYC).", "The learned potential PET-OMat, screening and relaxations of candidate slabs, 4 runs: from 72 s (at most 96 atoms, 1 face) to 4.8 min (at most 200 atoms, 5 faces) on 16 vCPUs (AMD EPYC), summing to 12 min.", "r²SCAN+U single point, 12 runs (spin-polarised): from 32 s (52 atoms, 6 k-points, cell with vacuum) to 27 min (78 atoms, 15 k-points, cell with vacuum) on 16 vCPUs, summing to 58 min.", "r²SCAN+U single point (130 atoms, 40 k-points, spin-polarised, cell with vacuum): 36 min on 32 vCPUs (Intel Xeon).", "r²SCAN+U single point, with its SCF unconverged, 3 runs (spin-polarised, cell with vacuum): from 82 min (78 atoms, 60 k-points) to 2.1 h (130 atoms, 15 k-points) on 32 vCPUs, summing to 5.0 h.", "r²SCAN+U single point, out of memory, 2 runs (spin-polarised, cell with vacuum): 20 s (130 atoms, 15 k-points) and 24 s (78 atoms, 60 k-points) on 32 vCPUs (Intel Xeon).", "r²SCAN+U relaxation in a fixed cell, 7 runs (spin-polarised): from 1.8 min (26 atoms, 105 k-points, 9 steps) to 34 min (78 atoms, 8 k-points, cell with vacuum, 16 steps) on 16 vCPUs, summing to 88 min.", "r²SCAN+U single point with band energies, 3 runs (spin-polarised): from 42 s (26 atoms, 75 k-points, bands at 1 k-point) to 15 min (78 atoms, 25 k-points, bands at 29 k-points, cell with vacuum) on 16 vCPUs (Intel Xeon), summing to 21 min.", "r²SCAN+U single point with band energies (26 atoms, 18 k-points, bands at 1 k-point, spin-polarised): 42 s on 4 vCPUs (Intel Xeon).", "HSE06 single point with band energies (26 atoms, 18 k-points, bands at 6 k-points, spin-polarised): 2.3 min on 16 vCPUs (Intel Xeon).", "HSE06 single point (52 atoms, 6 k-points, spin-polarised, cell with vacuum): 1.9 h on 16 vCPUs (AMD EPYC).", "r²SCAN+U single point (130 atoms, 15 k-points, spin-polarised, cell with vacuum): 2.9 h on 32 vCPUs (Intel Xeon).", "r²SCAN+U relaxation in a fixed cell (52 atoms, 16 k-points, spin-polarised, cell with vacuum, 11 steps): 1.9 h on 16 vCPUs (Intel Xeon).", "Together these used 382 vCPU-hours.", "These runs were for 4 cuts of its faces together."]}}